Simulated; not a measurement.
{"series": "A molecule breaks one of a surface atom's bonds (the etchant: X₂; the proton's relay: none; the surface: Si(100)-(2×1), with one H on each dimer atom; the site: 1; the bond: to *Si (a back bond); the atom's end groups: X; the atom's bonds to the solid: 3)", "what_changes": "the halogen X", "about": "These values are gathered from the members' own records, and the series may have further members that aren't given here. A pair of members is compared in the methods that have both. The methods disagree on it if two put it in opposite orders, each by more than any stated margin, and it's otherwise too close to tell if one is within that margin. Signs are counted likewise. A percentage is null where the mean size is within the margin. Agreement between methods doesn't show that they're right.", "quantities": [{"quantity": "the adsorption energy, in eV", "methods_and_checks": [{"for": ["Br"], "about": "Plane-wave PAW DFT on slabs in VASP 6.6.1, with no zero-point terms. A learned potential proposed the structures, r²SCAN+rVV10 converged them, and any other method is a single point on those. Where 17 saddles from the same search were set against experiments, mostly for small molecules on silicon and metals, r²SCAN+rVV10's energy from the gas was off by 0.38 eV on average (70% of their mean size), and too low in 16. Against seven measured activation energies of eliminations from silanes, halodisilanes and germanes in the gas, r²SCAN+rVV10 with zero-point terms was off by 0.18 eV on average (8%), and missed our mark on the changes between like reactions (0.28 eV off, or about 100% of their mean size). On those molecules ωB97M-V (7%) and CCSD(T) (5%) met our marks. The highest step of one atom's removal didn't predict the measured activation energies of eight whole etches of Si and SiO₂, and missed our mark. Three of those, all by halogens or their atoms, had a stage for which no path to a stable product was found, and the other five were off by 0.8 eV on average (about 80%). These checks, and any counts of repeated searches, are from calculations in our DFT code, another code. The quickest 26 of 28 steps that were searched afresh in both codes had the same sort of outcome, though in one a search found only a part of the path. Their r²SCAN+rVV10 barriers and other energies differed by a mean 0.018 eV (under 2%), and by at most 0.05 eV but for two reaction energies (0.13 and 0.28 eV), whose searches probably found different products. The other 2 weren't compared. RPBE has no dispersion term, so can put a state that dispersion binds, as it does a large adsorbed molecule, far too high. The methods' agreement is therefore also counted without it."}, {"for": ["I"], "about": "Plane-wave PAW DFT on slabs in VASP 6.6.1, with no zero-point terms. A learned potential proposed the structures, r²SCAN+rVV10 converged them, and any other method is a single point on those. Where 17 saddles from the same search were set against experiments, mostly for small molecules on silicon and metals, r²SCAN+rVV10's energy from the gas was off by 0.38 eV on average (70% of their mean size), and too low in 16. Against seven measured activation energies of eliminations from silanes, halodisilanes and germanes in the gas, r²SCAN+rVV10 with zero-point terms was off by 0.18 eV on average (8%), and missed our mark on the changes between like reactions (0.28 eV off, or about 100% of their mean size). On those molecules ωB97M-V (7%) and CCSD(T) (5%) met our marks. The highest step of one atom's removal didn't predict the measured activation energies of eight whole etches of Si and SiO₂, and missed our mark. Three of those, all by halogens or their atoms, had a stage for which no path to a stable product was found, and the other five were off by 0.8 eV on average (about 80%). These checks, and any counts of repeated searches, are from calculations in our DFT code, another code. The quickest 26 of 28 steps that were searched afresh in both codes had the same sort of outcome, though in one a search found only a part of the path. Their r²SCAN+rVV10 barriers and other energies differed by a mean 0.018 eV (under 2%), and by at most 0.05 eV but for two reaction energies (0.13 and 0.28 eV), whose searches probably found different products. The other 2 weren't compared. RPBE has no dispersion term, so can put a state that dispersion binds, as it does a large adsorbed molecule, far too high. The methods' agreement is therefore also counted without it. A value “on a cluster” is a hybrid's on the slab, corrected to the named method on a cluster that is cut from it, and so isn't independent of that hybrid's."}], "members": [{"member": "Br", "note": "Its own record lists a doubt. A search for the etchant's first reaction there has a record of its own.", "r²SCAN+rVV10": -0.37, "HSE06-D3(BJ)": -0.44, "rev-vdW-DF2": -0.42, "RPBE": 0.09}, {"member": "I", "note": "Its own record lists a doubt.", "r²SCAN+rVV10": -0.4, "HSE06-D3(BJ)": -0.59, "rev-vdW-DF2": -0.46, "RPBE": 0.18, "ωB97M-V on a cluster": -0.45}], "agreement": {"margin": 0.03, "all methods but RPBE and ωB97M-V on a cluster": {"on_each_member's_sign": {"agree": 2, "disagree": 0}, "on_each_pair's_order": {"agree": 0, "disagree": 0, "too_close_to_tell": 1}}, "all methods": {"on_each_member's_sign": {"agree": 0, "disagree": 2}, "on_each_pair's_order": {"agree": 0, "disagree": 1}}, "HSE06-D3(BJ) against r²SCAN+rVV10": {"on_each_member's_sign": {"agree": 2, "disagree": 0}, "on_each_pair's_order": {"agree": 0, "disagree": 0, "too_close_to_tell": 1}, "mean_difference": -0.13, "mean_absolute_difference_as_percent_of_the_mean_size": 33.8, "mean_absolute_difference_in_changes_between_members_as_percent_of_their_mean_size": 400.0}, "rev-vdW-DF2 against r²SCAN+rVV10": {"on_each_member's_sign": {"agree": 2, "disagree": 0}, "on_each_pair's_order": {"agree": 0, "disagree": 0, "too_close_to_tell": 1}, "mean_difference": -0.055, "mean_absolute_difference_as_percent_of_the_mean_size": 14.3, "mean_absolute_difference_in_changes_between_members_as_percent_of_their_mean_size": 33.3}, "RPBE against r²SCAN+rVV10": {"on_each_member's_sign": {"agree": 0, "disagree": 2}, "on_each_pair's_order": {"agree": 0, "disagree": 0, "too_close_to_tell": 1}, "mean_difference": 0.52, "mean_absolute_difference_as_percent_of_the_mean_size": 135.1, "mean_absolute_difference_in_changes_between_members_as_percent_of_their_mean_size": 400.0}}}, {"quantity": "the reaction energy, in eV", "methods_and_checks": [{"for": ["Br"], "about": "Plane-wave PAW DFT on slabs in VASP 6.6.1, with no zero-point terms. A learned potential proposed the structures, r²SCAN+rVV10 converged them, and any other method is a single point on those. Where 17 saddles from the same search were set against experiments, mostly for small molecules on silicon and metals, r²SCAN+rVV10's energy from the gas was off by 0.38 eV on average (70% of their mean size), and too low in 16. Against seven measured activation energies of eliminations from silanes, halodisilanes and germanes in the gas, r²SCAN+rVV10 with zero-point terms was off by 0.18 eV on average (8%), and missed our mark on the changes between like reactions (0.28 eV off, or about 100% of their mean size). On those molecules ωB97M-V (7%) and CCSD(T) (5%) met our marks. The highest step of one atom's removal didn't predict the measured activation energies of eight whole etches of Si and SiO₂, and missed our mark. Three of those, all by halogens or their atoms, had a stage for which no path to a stable product was found, and the other five were off by 0.8 eV on average (about 80%). These checks, and any counts of repeated searches, are from calculations in our DFT code, another code. The quickest 26 of 28 steps that were searched afresh in both codes had the same sort of outcome, though in one a search found only a part of the path. Their r²SCAN+rVV10 barriers and other energies differed by a mean 0.018 eV (under 2%), and by at most 0.05 eV but for two reaction energies (0.13 and 0.28 eV), whose searches probably found different products. The other 2 weren't compared. RPBE has no dispersion term, so can put a state that dispersion binds, as it does a large adsorbed molecule, far too high. The methods' agreement is therefore also counted without it."}, {"for": ["I"], "about": "Plane-wave PAW DFT on slabs in VASP 6.6.1, with no zero-point terms. A learned potential proposed the structures, r²SCAN+rVV10 converged them, and any other method is a single point on those. Where 17 saddles from the same search were set against experiments, mostly for small molecules on silicon and metals, r²SCAN+rVV10's energy from the gas was off by 0.38 eV on average (70% of their mean size), and too low in 16. Against seven measured activation energies of eliminations from silanes, halodisilanes and germanes in the gas, r²SCAN+rVV10 with zero-point terms was off by 0.18 eV on average (8%), and missed our mark on the changes between like reactions (0.28 eV off, or about 100% of their mean size). On those molecules ωB97M-V (7%) and CCSD(T) (5%) met our marks. The highest step of one atom's removal didn't predict the measured activation energies of eight whole etches of Si and SiO₂, and missed our mark. Three of those, all by halogens or their atoms, had a stage for which no path to a stable product was found, and the other five were off by 0.8 eV on average (about 80%). These checks, and any counts of repeated searches, are from calculations in our DFT code, another code. The quickest 26 of 28 steps that were searched afresh in both codes had the same sort of outcome, though in one a search found only a part of the path. Their r²SCAN+rVV10 barriers and other energies differed by a mean 0.018 eV (under 2%), and by at most 0.05 eV but for two reaction energies (0.13 and 0.28 eV), whose searches probably found different products. The other 2 weren't compared. RPBE has no dispersion term, so can put a state that dispersion binds, as it does a large adsorbed molecule, far too high. The methods' agreement is therefore also counted without it. A value “on a cluster” is a hybrid's on the slab, corrected to the named method on a cluster that is cut from it, and so isn't independent of that hybrid's."}], "members": [{"member": "Br", "note": "Its own record lists a doubt. A search for the etchant's first reaction there has a record of its own.", "r²SCAN+rVV10": -0.86, "HSE06-D3(BJ)": -0.92, "rev-vdW-DF2": -0.88, "RPBE": 0.27}, {"member": "I", "note": "Its own record lists a doubt.", "r²SCAN+rVV10": 0.56, "HSE06-D3(BJ)": 0.25, "rev-vdW-DF2": 0.36, "RPBE": 1.64, "ωB97M-V on a cluster": 0.29}], "agreement": {"margin": 0.03, "all methods but RPBE and ωB97M-V on a cluster": {"on_each_member's_sign": {"agree": 2, "disagree": 0}, "on_each_pair's_order": {"agree": 1, "disagree": 0}}, "all methods": {"on_each_member's_sign": {"agree": 1, "disagree": 1}, "on_each_pair's_order": {"agree": 1, "disagree": 0}}, "HSE06-D3(BJ) against r²SCAN+rVV10": {"on_each_member's_sign": {"agree": 2, "disagree": 0}, "on_each_pair's_order": {"agree": 1, "disagree": 0}, "mean_difference": -0.185, "mean_absolute_difference_as_percent_of_the_mean_size": 26.1, "mean_absolute_difference_in_changes_between_members_as_percent_of_their_mean_size": 17.6}, "rev-vdW-DF2 against r²SCAN+rVV10": {"on_each_member's_sign": {"agree": 2, "disagree": 0}, "on_each_pair's_order": {"agree": 1, "disagree": 0}, "mean_difference": -0.11, "mean_absolute_difference_as_percent_of_the_mean_size": 15.5, "mean_absolute_difference_in_changes_between_members_as_percent_of_their_mean_size": 12.7}, "RPBE against r²SCAN+rVV10": {"on_each_member's_sign": {"agree": 1, "disagree": 1}, "on_each_pair's_order": {"agree": 1, "disagree": 0}, "mean_difference": 1.1, "mean_absolute_difference_as_percent_of_the_mean_size": 155.6, "mean_absolute_difference_in_changes_between_members_as_percent_of_their_mean_size": 3.5}}}]}